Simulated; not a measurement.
{"formula": "Na2CaPbCl6", "space_group": "R3", "property": "electric field gradients and quadrupole couplings", "method": {"name": "r²SCAN+rVV10", "program": "dft", "known_error": "In our tests on 74 crystals, 83 quadrupole couplings of various elements lay typically 10% from the measured ones, and within 25% four times in five, though small ones can be far off."}, "notes": ["The gradients are for atoms at rest. Vzz is the tensor's principal value of largest size. A coupling is the size of eQVzz/h, for the isotope's tabulated quadrupole moment Q (Stone, IAEA, INDC(NDS)-0833, 2021). A site's number counts its element's sites in the structure's order.", "Spin–orbit coupling is left out, which can move the gradients at and beside Pb. In our tests it moved some heavy elements' by next to nothing, and Bi's in Bi₂Se₃ by over half.", "We haven't compared a gradient at Pb with measurement, so the known error doesn't cover it.", "The remaining notes are on the crystal's structure and ground state.", "Without spin–orbit coupling, the gap in r²SCAN+rVV10 of a halide of Tl or Pb is typically about 10% too narrow.", "With spin–orbit coupling a gap in r²SCAN+rVV10 is usually too narrow, so it needn't be nearer the real one than the gap without."], "structure": {"cell": {"a": 7.03, "c": 18.777}, "sites": [["Na", "3a", 0, 0, 0], ["Na", "3a", 0, 0, 0.4954], ["Ca", "3a", 0, 0, 0.6953], ["Pb", "3a", 0, 0, 0.2001], ["Cl", "9b", 0.0195, 0.3053, 0.5986], ["Cl", "9b", 0.0245, 0.6704, 0.7631]], "relaxed_in": "r²SCAN+rVV10", "starting_structure": "a calculated one from the Alexandria database"}, "values": {"sites": {"Na1": {"Vzz_1e21_V_per_m2": 0.21, "asymmetry": 0.0, "isotope": "23Na", "quadrupole_coupling_size_MHz": 0.537, "highest_NQR_line_MHz": 0.268}, "Na2": {"Vzz_1e21_V_per_m2": 0.137, "asymmetry": 0.0, "isotope": "23Na", "quadrupole_coupling_size_MHz": 0.345, "highest_NQR_line_MHz": 0.172}, "Ca": {"Vzz_1e21_V_per_m2": 0.29, "asymmetry": 0.0, "isotope": "43Ca", "quadrupole_coupling_size_MHz": 0.287, "highest_NQR_line_MHz": 0.061}, "Pb": {"Vzz_1e21_V_per_m2": 3.59, "asymmetry": 0.0}, "Cl1": {"Vzz_1e21_V_per_m2": 4.66, "asymmetry": 0.32, "Vzz_axis": "towards a neighbouring Pb", "isotope": "35Cl", "quadrupole_coupling_size_MHz": 9.21, "highest_NQR_line_MHz": 4.68}, "Cl2": {"Vzz_1e21_V_per_m2": 4.65, "asymmetry": 0.49, "Vzz_axis": "at 32° to its shortest bond (to Ca)", "isotope": "35Cl", "quadrupole_coupling_size_MHz": 9.19, "highest_NQR_line_MHz": 4.77}}}, "ground_state": {"method": "r²SCAN+rVV10", "program": "dft", "energy_above_hull_meV_per_atom": 32, "magnetic_order": "none"}, "notes_on_the_results": {"notes": ["By Löwdin's projections, Cl1's p orbital along the axis of Vzz holds 1.79 electrons, and the two across it 1.91 each on average; Cl2's p orbital along the axis of Vzz holds 1.79 electrons, and the two across it 1.91 each on average. These counts move charge from anions to cations, so they compare only between sites with like neighbours, and to about 0.03 electron. In our tests an imbalance of under 0.2 electron followed the gradient poorly."]}, "run_times": {"this_property": ["r²SCAN+rVV10 single point with electric field gradients (10 atoms, 162 k-points): 66 s on 4 vCPUs (Intel Xeon).", "r²SCAN+rVV10 single point (10 atoms, 162 k-points): 51 s on 4 vCPUs (Intel Xeon).", "Together these used 7.8 vCPU-minutes."]}}